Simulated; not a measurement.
{"formula": "Ca4PdAgAu2", "space_group": "R-3m", "property": "plasma frequency and Fermi velocity", "method": {"name": "r²SCAN", "program": "The DFT code and BoltzTraP2 26.3.1", "known_error": "In our tests on 28 metals, its plasma frequencies missed the measured ones by 13% in the median and were mostly too high, most of all in the magnets Fe and FeSn, at 1.7 and 2.6 times the measured."}, "notes": ["BoltzTraP2 interpolated the bands from 2128 irreducible k-points. The sums over the Fermi surface are at 300 K, without spin–orbit coupling. The plasma frequency is Drude's, unscreened. All electrons are taken to have one mean free path λ, which isn't calculated. Correlations that make electrons heavier are left out."], "structure": {"cell": {"a": 5.097, "c": 24.852}, "sites": [["Ca", "6c", 0, 0, 0.1217], ["Ca", "6c", 0, 0, 0.3719], ["Pd", "3a", 0, 0, 0], ["Ag", "3b", 0, 0, 0.5], ["Au", "6c", 0, 0, 0.2481]], "relaxed_in": "r²SCAN", "starting_structure": "a calculated one from the Alexandria database"}, "values": {"plasma_frequency_eV": 5.58, "rms_fermi_velocity_1e5_m_per_s": 6.46, "resistivity_times_mean_free_path_1e-16_ohm_m2": 11.3, "lowest_plasma_frequency_eV": 5.44, "highest_plasma_frequency_eV": 5.65, "resistivity_times_mean_free_path_along_best_axis_1e-16_ohm_m2": 11.1, "resistivity_times_mean_free_path_along_worst_axis_1e-16_ohm_m2": 11.8}, "ground_state": {"method": "r²SCAN", "program": "dft", "energy_above_hull_meV_per_atom": 38, "magnetic_order": "none"}, "notes_on_the_results": {"notes": ["The plasma frequency is 5.65 eV in the ab plane and 5.44 along c, with a root mean square of 5.58. On their own k-mesh, these sums have 0.66 states per eV and atom at the Fermi level.", "The resistivity times λ is 11.1 × 10⁻¹⁶ Ω m² in the ab plane and 11.8 along c, with a harmonic mean of 11.3."]}, "run_times": {"this_property": ["r²SCAN single point with band energies (8 atoms, 256 k-points, bands at 58 k-points): 16 s on 4 vCPUs (AMD EPYC).", "r²SCAN single point with band energies, 9 runs (8 atoms, 256 k-points): from 10 s (bands at 132 k-points) to 23 s (bands at 1,064 k-points) on 16 vCPUs (AMD EPYC), summing to 2.3 min.", "BoltzTraP2, band interpolation and Boltzmann transport, 5 runs (8 atoms, 5 bands): from 9 s (58 irreducible k-points) to 39 s (2,128 irreducible k-points) on 4 vCPUs (AMD EPYC), summing to 88 s.", "Together these used 43 vCPU-minutes."]}}